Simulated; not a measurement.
{"reaction": "[Ce(H₂O)₉]⁴⁺ + e⁻ ⇌ [Ce(H₂O)₈]³⁺ + H₂O", "what": "Reduction of Ce(IV) with only water's ligands, at a net charge of +4, to Ce(III), with no proton", "about": "An equilibrium in water at 25 °C and infinite dilution, of the sort that decides what wet etches, cleans and polishes dissolve and keep in solution. A complex here has one central atom, and is given in its lowest form found, with whatever number of bound waters that has. Ions and ligands are crossed to fill series, so many of these species would really precipitate, polymerise or react further, or form too slowly to be seen, and none of that is considered.", "series": ["Reduction of M(IV) with only water's ligands, at a net charge of +4, to M(III), with no proton", "Reduction of Ce(IV) with only water's ligands, at a net charge of q, to Ce(III), with no proton"], "method": {"solvent": "There are two models of the water, both inside a continuum. The fuller one gives each solute 12 explicit outer waters, beyond any that are bound to its centre. The other has no outer waters. The continuum has no hydrogen bonds, and hydrates small or highly charged ions too weakly, so without outer waters a reaction that neutralises charge is often too favourable by many powers of ten.", "structures": "The learned potential OrbMol-v2, with a cheap continuum and corrections from DFT, searched the number of bound waters, the donors, the protons' places, the shape and the conformation. The lowest forms were then relaxed in B3LYP-D4 by PySCF, in C-PCM water with SMD's radii, with def2-SVP on H to F, def2-TZVP on heavier atoms (less the main groups' f functions), and diffuse functions on N, chalcogens and halogens. They were ranked by their free energy in ωB97M-V, the main method, less 8 kJ/mol for each bound water, which is our estimate of its gain from outer waters. The lowest was given outer waters, as were any close second and any likely form with one or two more bound waters, which may last only among outer ones. The lowest of those was then taken, by that method and the potential's vibrations, or by DFT's own where those were in doubt. It's used in every method. The model with no outer waters uses the form from which that cluster was begun, which needn't be its own lowest. Except under its clusters, a species is described below as it is with no outer waters.", "outer_waters": "The learned potential searched about 250 arrangements of the outer waters on that form, and B3LYP-D4 relaxed the whole of the likeliest cluster in which the solute keeps its protons and ligands. Its vibrations are from one-sided differences of DFT's forces, less the potential's estimate of their anharmonic error. A solute X has the chemical potential of X(H₂O)₁₂, less that of (H₂O)₁₂ at a twelfth of the liquid's concentration. One minimum so stands for the liquid's many arrangements. Bound waters may come off as it relaxes, which leaves more than 12 outer ones, and those further ones are subtracted at water's own chemical potential. The solute's conformation isn't searched again among the waters, so it may keep an inner hydrogen bond that they would really open. A free ligand, or an ion with only water's ligands, usually has the mean of two or three independent searches. Any CCSD(T) value with outer waters is ωB97M-V's, plus what CCSD(T) changes in the reaction without them, in which each proton is for this counted as H₃O⁺ less H₂O. There is none if a species has another form among the waters.", "free_energies": "All methods share the terms for nuclear motion: a rigid rotor with B3LYP-D4's unscaled harmonic vibrations, from differences of its forces, with Grimme's free-rotor entropy for modes under about 100 cm⁻¹. Small imaginary wavenumbers, which waters' nearly free turns often give, count as real. The terms include the spin's multiplicity and the symmetry number, which for a complex and its clusters is that of its donors on the nearest ideal polyhedron, halved if it's chiral and its ligand isn't. A linear complex has the whole molecule's, if that is larger. Other forms, conformers and orbital degeneracy aren't counted. Solutes are at 1 mol/L, and water is the pure liquid.", "stand_ins": "So it searched again, with a closed-shell element standing in for the centre, for the outer waters of [Ce(H₂O)₉]⁴⁺, and for the forms and outer waters of [Ce(H₂O)₈]³⁺. DFT relaxed both results with the real element, and the second was taken if it was clearly lower or a new form.", "energies": "Final energies are single points by PySCF, in the def2-TZVPD basis with density fitting, in SMD's continuum of water at 25 °C, with SMD18's radii for Br and I and at least 2 Å for each metal. Elements past Kr have def2's scalar-relativistic core potentials, and there is no other relativity, no spin–orbit coupling and no counterpoise correction. The second continuum is C-PCM, with 1.2 times the van der Waals radii (1.32 Å for H, and at least 2.4 Å for metals) and no surface tensions. The values in a vacuum are on the same structures. There most ions with two or more negative charges don't bind their last electrons, which only the basis holds in. Ce has def2-TZVP, with no diffuse functions. Open shells are unrestricted. Several fillings of the centre's open shell were tried where its levels lie close. ", "water": "With outer waters, a water molecule's chemical potential is the step from (H₂O)₁₂ to (H₂O)₁₃, by the means of about 16 searches of each. Without them, it's that of one molecule in the continuum, at 55.34 mol/L.", "protons": "With outer waters, the proton's chemical potential is calculated, as the step from (H₂O)₁₂ to H⁺(H₂O)₁₂. Without them it isn't calculated: its hydration free energy is −1112.5 kJ/mol, which Tissandier and colleagues derived from measurements (as given by Kelly, Cramer and Truhlar, J. Phys. Chem. B 111, 408).", "electrons": "The electron is at the standard hydrogen electrode, with H₂ gas at 1 bar calculated in the same method.", "properties": "Charges, spins and Wiberg's bond orders are of ωB97M-V's orbitals in SMD, in intrinsic atomic orbitals that are built on the free atoms' Hartree–Fock orbitals. The frontier levels are that calculation's too, where the lowest empty one is often a diffuse state, and the dipole is about the centre of mass.", "tests": "Of 464 species that were searched again with twice the starts, 13 came out over 14 kJ/mol lower with outer waters, which is 2.5 powers of ten in a constant, and 13 as much higher. The largest fall was 25 kJ/mol. Of 925 searches of outer waters on ions that had several, 1 ended over 25 kJ/mol above their middle one, or the lower of two. Such a stray is left out, but wouldn't be noticed in a complex with a ligand, which nearly always has only one. In 189 reactions with no outer waters, ωB97M-V/def2-QZVPPD was 2.9 kJ/mol from the main method on average (4.2% of their free energies' mean size). In 189 reactions with no outer waters, ωB97M-V by Psi4 was 0.9 kJ/mol from the main method on average (1.3% of their free energies' mean size).", "runs": "The runs below include those on rival forms, whose warnings needn't apply to the forms that are used."}, "results": [{"model": "with 12 outer waters", "equation": "[Ce(H₂O)₉]⁴⁺ + e⁻ ⇌ [Ce(H₂O)₈]³⁺ + H₂O", "known_error": "Against 76 potentials that were measured, or follow from measured constants, ωB97M-V's values with 12 outer waters were 0.20 V off on average (34% of their mean size), with a mean error of +0.12. The other methods' average misses were: PBE0-D3(BJ) 0.19, r²SCAN-D4 0.31, CCSD(T) 0.08 (on 12). Between like-charged cases that differ only in the ion or the ligand, the 104 changes were off by 35% of their measured mean size, and 96% of the 83 of 0.2 V or more had the right sign. Within one oxidation state, the 46 changes were off by 14% of their measured mean size, and 100% of the 35 of 0.2 V or more had the right sign. The check of ωB97M-V, whose marks were 0.3 V, 50% and 85%, was passed. For the 3 with this ion, the mean error was +0.38. For the 47 with only water's ligands, the mean error was +0.14, with a standard deviation of 0.27. Too few have this case's charges to give an error for those.", "scatter": "Independent searches of one solute's outer waters scatter by about 6 kJ/mol, which here is a standard deviation of about 0.06 in the value.", "standard potential against the hydrogen electrode, in V": {"ωB97M-V": 2.06, "PBE0-D3(BJ)": 2.32, "r²SCAN-D4": 1.16}, "agreement": "The 3 methods agree in sign, and span 1.16, or 56% of ωB97M-V's value. They share the structures and the model of the water, whose errors aren't in that spread."}, {"model": "with no outer waters", "equation": "[Ce(H₂O)₉]⁴⁺ + e⁻ ⇌ [Ce(H₂O)₈]³⁺ + H₂O", "known_error": "Against 76 potentials that were measured, or follow from measured constants, ωB97M-V's values with no outer waters were 0.47 V off on average (83% of their mean size), with a mean error of +0.43. The other methods' average misses were: PBE0-D3(BJ) 0.36, r²SCAN-D4 0.27, LC-ωPBE-D3(BJ) 0.44, CCSD(T) 0.29 (on 12). Between like-charged cases that differ only in the ion or the ligand, the 104 changes were off by 29% of their measured mean size, and 99% of the 83 of 0.2 V or more had the right sign. Within one oxidation state, the 46 changes were off by 18% of their measured mean size, and 100% of the 35 of 0.2 V or more had the right sign. The check of ωB97M-V, whose marks were 0.3 V, 50% and 85%, was missed. For the 3 with this ion, the mean error was +0.79. For the 47 with only water's ligands, the mean error was +0.43, with a standard deviation of 0.37. Too few have this case's charges to give an error for those.", "standard potential against the hydrogen electrode, in V": {"ωB97M-V": 2.92, "PBE0-D3(BJ)": 2.85, "r²SCAN-D4": 1.81, "LC-ωPBE-D3(BJ)": 3.33}, "agreement": "The 4 methods agree in sign, and span 1.52, or 52% of ωB97M-V's value. They share the structures and the model of the water, whose errors aren't in that spread.", "in_another_continuum": {"ωB97M-V in C-PCM": 3.53}}], "free_energy's_parts_kJ_per_mol, with H₂ as the reductant": {"ωB97M-V energy in a vacuum": -365.6, "ωB97M-V SMD solvation": 1277.9, "the protons' cited hydration": -1112.5, "B3LYP-D4 nuclear motion, with spin and symmetry": -81.7, "total with no outer waters": -281.9, "ωB97M-V change to the model with outer waters": 82.8, "total with 12 outer waters": -199.1}, "species": [{"species": "[Ce(H₂O)₉]⁴⁺", "spin": "singlet", "coordination_number": 9, "shape": "tricapped trigonal prismatic", "bonds_to_the_centre": [{"donor": "H₂O", "B3LYP-D4_lengths_Å": [2.429, 2.435, 2.435, 2.436, 2.44, 2.449, 2.452, 2.456, 2.459], "ωB97M-V_bond_orders": [0.47, 0.47, 0.47, 0.47, 0.46, 0.46, 0.44, 0.44, 0.44]}], "ωB97M-V_charges_e": {"Ce": 1.57, "H₂O, on average": 0.27}, "most_positive_proton": {"on": "O", "ωB97M-V_charge_e": 0.445, "B3LYP-D4_bond_length_Å": 0.973}, "ωB97M-V_levels_eV": {"highest filled": -12.824, "lowest empty": -3.709}, "ωB97M-V_dipole_D": 1.84, "ωB97M-V_SMD_solvation_energy_kJ_per_mol": -3161.9, "B3LYP-D4_zero_point_energy_kJ_per_mol": 577.0, "symmetry_number": 6, "searched": {"relaxations by the learned potential": 264, "constitutions ranked by DFT": 10, "forms that DFT began to relax": 6}, "other_forms": [{"form": "[Ce(H₂O)₈]⁴⁺", "spin": "singlet", "shape": "square antiprismatic", "donors": {"H₂O": 8}, "free_energy_above_it_with_no_outer_waters_kJ_per_mol": {"ωB97M-V": 5.7, "PBE0-D3(BJ)": -0.1, "r²SCAN-D4": 8.8, "LC-ωPBE-D3(BJ)": -2.1}}], "B3LYP-D4_harmonic_wavenumbers_cm⁻¹": "2 55 69 93 102 113 114 131 135 139 143 148 155 161 165 167 180 182 195 204 214 216 238 244 248 254 260 264 270 279 283 297 325 356 359 363 370 372 374 382 431 448 525 534 540 549 572 576 595 637 649 1538 1543 1552 1554 1560 1565 1574 1577 1578 3715 3718 3719 3721 3722 3723 3724 3725 3731 3801 3804 3806 3806 3806 3807 3807 3809 3809", "B3LYP-D4_atoms_Å": "Ce 0.000 0.000 0.000; O 1.007 -1.205 1.861; O 1.725 -1.328 -1.078; O -0.616 -0.445 -2.331; O 0.575 1.850 -1.475; O -0.181 1.953 1.452; O -0.994 -2.231 -0.183; O -1.622 -0.490 1.781; O -2.167 0.960 -0.560; O 2.250 0.836 0.519; H 0.102 1.858 -2.324; H -2.494 -0.831 1.516; H -0.852 -2.829 0.571; H 0.505 2.637 1.363; H -2.712 1.305 0.168; H 2.479 0.980 1.453; H -1.528 -0.735 -2.508; H 0.419 -1.802 2.356; H 1.552 -2.272 -1.237; H -0.781 -2.741 -0.982; H 2.572 1.613 0.030; H 0.524 2.752 -1.112; H -2.182 1.634 -1.262; H -1.035 2.418 1.463; H 2.608 -1.265 -0.676; H -0.034 -1.024 -2.853; H 1.826 -1.698 1.682; H -1.783 0.181 2.466", "forms_compared_with_outer_waters": {"about": "Each is from its own search, and as DFT left it. Their free energies are by ωB97M-V and the learned potential's vibrations, and are unsure by about 10 kJ/mol. ", "forms": [{"form": "[Ce(H₂O)₉]⁴⁺", "spin": "singlet", "shape": "tricapped trigonal prismatic", "donors": {"H₂O": 9}, "free_energy_kJ_per_mol": 0}, {"form": "[Ce(H₂O)₈]⁴⁺", "spin": "singlet", "shape": "square antiprismatic", "donors": {"H₂O": 8}, "free_energy_kJ_per_mol": 7}]}, "its_clusters_with_outer_waters": [{"hydrogen_bonds_given_to_the_outer_waters": 18, "hydrogen_bonds_taken_from_them": 1, "ωB97M-V_charge_on_them_e": 1.22, "B3LYP-D4_bonds_to_the_centre_Å": {"H₂O": [2.387, 2.39, 2.406, 2.432, 2.459, 2.478, 2.481, 2.488, 2.496]}, "ωB97M-V_chemical_potential_less_that_with_no_outer_waters_kJ_per_mol": -79.1}, {"hydrogen_bonds_given_to_the_outer_waters": 18, "hydrogen_bonds_taken_from_them": 1, "ωB97M-V_charge_on_them_e": 1.19, "B3LYP-D4_bonds_to_the_centre_Å": {"H₂O": [2.365, 2.428, 2.446, 2.448, 2.453, 2.468, 2.47, 2.48, 2.505]}, "ωB97M-V_chemical_potential_less_that_with_no_outer_waters_kJ_per_mol": -78.7}], "the_first_cluster's_B3LYP-D4_atoms_Å": "Ce 0.000 0.000 0.000; O 0.332 -0.924 2.196; O 1.637 -1.388 -1.045; O -0.897 -0.614 -2.129; O 1.270 1.481 -1.496; O 0.010 1.994 1.477; O -0.779 -2.370 0.082; O -2.193 0.002 1.051; O -1.552 1.676 -0.959; O 2.242 0.643 0.867; H 0.753 1.809 -2.269; H -2.594 -0.817 1.436; H -0.843 -2.767 0.982; H 0.670 2.635 1.118; H -1.872 2.400 -0.375; H 2.407 0.580 1.834; H -1.882 -0.523 -2.229; H -0.155 -1.692 2.579; H 1.501 -2.357 -1.238; H -1.673 -2.522 -0.326; H 3.035 0.282 0.410; H 1.543 2.288 -0.995; H -1.300 2.065 -1.827; H -0.845 2.483 1.484; H 2.603 -1.189 -1.022; H -0.623 -1.397 -2.669; H 0.983 -0.573 2.850; H -2.942 0.457 0.595; O -3.286 -2.810 -0.822; H -3.490 -3.628 -1.299; H -3.512 -2.064 -1.430; O -3.594 -0.524 -2.251; H -4.082 -0.403 -3.080; H -3.973 0.116 -1.602; O -0.488 2.465 -3.358; H -0.384 3.384 -3.651; H -0.720 1.960 -4.153; O -1.150 -3.086 2.701; H -2.120 -2.936 2.611; H -1.019 -3.946 3.128; O -2.320 3.385 1.035; H -2.267 4.354 1.027; H -3.161 3.171 1.469; O 2.309 0.267 3.593; H 2.996 -0.264 4.027; H 2.110 0.992 4.207; O -4.411 1.074 -0.175; H -5.258 0.877 0.256; H -4.394 2.038 -0.284; O -3.553 -2.234 1.839; H -4.444 -2.111 2.199; H -3.661 -2.545 0.909; O 1.783 3.635 0.140; H 2.683 3.759 0.483; H 1.486 4.518 -0.130; O 0.946 -3.915 -1.543; H 0.533 -3.680 -2.402; H 0.242 -3.707 -0.895; O 4.182 -0.532 -0.668; H 4.857 -1.125 -0.301; H 4.633 -0.007 -1.348; O -0.266 -2.716 -3.742; H 0.313 -2.468 -4.481; H -1.054 -3.103 -4.158"}, {"species": "[Ce(H₂O)₈]³⁺", "spin": "doublet", "spins_tried": ["doublet"], "ωB97M-V_⟨S²⟩": 0.75, "coordination_number": 8, "shape": "square antiprismatic", "bonds_to_the_centre": [{"donor": "H₂O", "B3LYP-D4_lengths_Å": [2.553, 2.557, 2.558, 2.562, 2.57, 2.571, 2.587, 2.587], "ωB97M-V_bond_orders": [0.32, 0.32, 0.32, 0.32, 0.31, 0.31, 0.3, 0.3]}], "ωB97M-V_charges_e": {"Ce": 1.59, "H₂O, on average": 0.18}, "ωB97M-V_spin_on_the_centre": 1.0, "most_positive_proton": {"on": "O", "ωB97M-V_charge_e": 0.432, "B3LYP-D4_bond_length_Å": 0.971}, "ωB97M-V_levels_eV": {"highest filled": -9.406, "lowest empty": 0.148}, "ωB97M-V_dipole_D": 0.64, "ωB97M-V_SMD_solvation_energy_kJ_per_mol": -1853.2, "B3LYP-D4_zero_point_energy_kJ_per_mol": 493.0, "symmetry_number": 8, "searched": {"relaxations by the learned potential": 528, "constitutions ranked by DFT": 22, "forms that DFT began to relax": 13}, "other_forms": [{"form": "[Ce(H₂O)₉]³⁺", "spin": "doublet", "shape": "tricapped trigonal prismatic", "donors": {"H₂O": 9}, "free_energy_above_it_with_no_outer_waters_kJ_per_mol": {"ωB97M-V": -2.5, "PBE0-D3(BJ)": 3.0, "r²SCAN-D4": -5.6, "LC-ωPBE-D3(BJ)": 4.5}}, {"form": "[Ce(H₂O)₇]³⁺", "spin": "doublet", "shape": "capped octahedral", "donors": {"H₂O": 7}, "free_energy_above_it_with_no_outer_waters_kJ_per_mol": {"ωB97M-V": 10.2, "PBE0-D3(BJ)": 6.1, "r²SCAN-D4": 14.4, "LC-ωPBE-D3(BJ)": 4.2}}], "B3LYP-D4_harmonic_wavenumbers_cm⁻¹": "24 46 49 51 63 70 72 76 79 89 94 98 103 105 107 110 122 124 135 153 157 211 217 224 234 242 244 252 254 263 266 272 272 277 281 287 304 372 386 387 396 400 409 415 416 1555 1557 1557 1563 1564 1565 1566 1566 3754 3754 3755 3755 3756 3756 3757 3758 3832 3833 3834 3834 3835 3836 3836 3837", "B3LYP-D4_atoms_Å": "Ce 0.000 0.000 0.000; O 0.606 2.132 1.277; O -0.650 2.005 -1.500; O 1.532 -0.037 -2.047; O -1.622 -0.931 -1.787; O 0.261 -2.537 -0.112; O 2.394 -0.354 0.864; O -2.365 0.679 0.747; O -0.294 -0.752 2.432; H 0.472 -0.670 3.022; H 0.511 2.122 2.243; H -3.013 0.772 0.030; H 0.669 -2.970 0.655; H 1.141 -0.302 -2.896; H -1.593 2.228 -1.562; H 2.652 0.157 1.648; H -1.454 -1.828 -2.116; H 2.660 -1.269 1.052; H 0.706 -2.913 -0.889; H -0.326 1.991 -2.415; H 2.350 -0.552 -1.963; H -1.044 -0.382 2.924; H -2.436 1.496 1.265; H 0.183 2.953 0.979; H -1.729 -0.380 -2.579", "forms_compared_with_outer_waters": {"about": "Each is from its own search, and as DFT left it. ", "forms": [{"form": "[Ce(H₂O)₈]³⁺", "spin": "doublet", "shape": "square antiprismatic", "donors": {"H₂O": 8}}, {"form": "[Ce(H₂O)₉]³⁺", "spin": "doublet", "shape": "capped square antiprismatic", "donors": {"H₂O": 9}}]}, "its_clusters_with_outer_waters": [{"hydrogen_bonds_given_to_the_outer_waters": 15, "hydrogen_bonds_taken_from_them": 6, "ωB97M-V_charge_on_them_e": 0.63, "B3LYP-D4_bonds_to_the_centre_Å": {"H₂O": [2.527, 2.54, 2.597, 2.598, 2.6, 2.601, 2.615, 2.618]}, "ωB97M-V_chemical_potential_less_that_with_no_outer_waters_kJ_per_mol": -4.1}, {"hydrogen_bonds_given_to_the_outer_waters": 15, "hydrogen_bonds_taken_from_them": 2, "ωB97M-V_charge_on_them_e": 0.85, "B3LYP-D4_bonds_to_the_centre_Å": {"H₂O": [2.527, 2.531, 2.538, 2.554, 2.568, 2.568, 2.625, 2.665]}, "ωB97M-V_chemical_potential_less_that_with_no_outer_waters_kJ_per_mol": -20.2}], "the_first_cluster's_B3LYP-D4_atoms_Å": "Ce 0.000 0.000 0.000; O 0.553 2.114 1.437; O -0.449 2.109 -1.341; O 1.334 -0.295 -2.213; O -1.708 -1.097 -1.620; O 0.236 -2.584 0.173; O 2.444 -0.510 0.786; O -2.309 0.803 0.639; O -0.348 -0.692 2.479; H -0.402 0.106 3.053; H 0.047 2.110 2.288; H -2.758 1.426 0.026; H 0.744 -2.785 0.988; H 0.860 -0.949 -2.791; H -1.392 2.347 -1.490; H 2.867 0.300 1.172; H -2.213 -1.743 -1.075; H 2.395 -1.178 1.507; H 0.729 -3.032 -0.562; H 0.036 2.231 -2.192; H 2.213 -0.710 -2.048; H -1.200 -1.174 2.635; H -2.712 0.905 1.531; H 0.237 2.884 0.937; H -2.373 -0.578 -2.131; O -2.773 -1.919 2.795; H -2.851 -2.628 3.451; H -2.798 -2.360 1.908; O -3.563 0.293 -3.136; H -3.293 0.403 -4.062; H -4.433 -0.137 -3.176; O -0.833 1.711 3.732; H -0.631 1.983 4.640; H -1.799 1.513 3.696; O 3.291 1.895 1.704; H 3.585 1.950 2.626; H 2.338 2.143 1.719; O 1.717 -3.672 -1.826; H 2.511 -3.096 -1.723; H 2.028 -4.586 -1.742; O 1.244 2.128 -3.492; H 0.884 2.031 -4.386; H 1.399 1.207 -3.172; O -2.468 -2.949 0.285; H -2.796 -3.833 0.061; H -1.482 -3.016 0.292; O 3.552 -1.677 -1.389; H 3.352 -1.272 -0.509; H 4.492 -1.527 -1.565; O 1.677 -2.459 2.550; H 0.945 -1.858 2.831; H 1.958 -2.958 3.330; O -3.165 2.387 -1.435; H -3.742 3.160 -1.517; H -3.453 1.737 -2.118; O -3.327 0.746 3.187; H -3.301 -0.239 3.164; H -4.238 0.997 3.400; O -0.040 -2.271 -3.503; H 0.502 -2.931 -3.021; H -0.751 -2.022 -2.871"}], "run_times": ["a search by a learned potential (OrbMol-v2, with a cheap continuum), with single points by B3LYP-D4 in C-PCM water in PySCF, 3 runs (3 to 31 atoms): 18 to 640 s each on 8 vCPUs (AMD EPYC).", "relaxation of the likeliest forms by B3LYP-D4 in C-PCM water, in PySCF, 4 runs (28 to 31 atoms): 551 to 1,688 s each on 16 vCPUs (AMD EPYC, Intel Xeon).", "a search by a learned potential (OrbMol-v2, with a cheap continuum), with single points and forces by B3LYP-D4 in C-PCM water in PySCF, 2 runs (31 atoms): 611 to 680 s each on 8 vCPUs (AMD EPYC).", "relaxation of the likeliest forms by B3LYP-D4 in C-PCM water, in PySCF (3 atoms): 17 s on 4 vCPUs (AMD EPYC).", "vibrations by B3LYP-D4 in C-PCM water, in PySCF, 2 runs (2 to 3 atoms): 5 to 7 s each on 4 vCPUs (AMD EPYC).", "def2-TZVPD single points in PySCF, in four functionals in SMD water, and in ωB97M-V also in C-PCM and a vacuum, 6 runs (2 to 25 atoms): 5 to 1,342 s each on 4 vCPUs (AMD EPYC, Intel Xeon).", "def2-TZVPD single points in PySCF, in four functionals in SMD water, and in ωB97M-V also in C-PCM and a vacuum, 6 runs (28 to 31 atoms): 669 to 1,331 s each on 8 vCPUs (AMD EPYC, Intel Xeon).", "vibrations by B3LYP-D4 in C-PCM water, in PySCF, 4 runs (22 to 28 atoms): 736 to 1,379 s each on 16 vCPUs (AMD EPYC).", "a search of outer waters by a learned potential (OrbMol-v2, with a cheap continuum), 8 runs (61 to 64 atoms): 767 to 1,985 s each on 32 vCPUs (AMD EPYC, Intel Xeon).", "relaxation with outer waters by B3LYP-D4 in C-PCM water, in PySCF, 15 runs (61 to 64 atoms): 1,048 to 2,666 s each on 32 vCPUs (AMD EPYC, Intel Xeon).", "a search of outer waters by a learned potential (OrbMol-v2, with a cheap continuum), with a closed-shell stand-in for the centre, 8 runs (61 to 64 atoms): 1,114 to 2,475 s each on 32 vCPUs (AMD EPYC, Intel Xeon).", "relaxation with outer waters in PySCF, with no result as it ran out of memory: 476 s on 16 vCPUs (AMD EPYC).", "relaxation with outer waters by B3LYP-D4 in C-PCM water, in PySCF (64 atoms): 1,196 s on 60 vCPUs (AMD EPYC).", "def2-TZVPD single points in PySCF, in three functionals in SMD water, 8 runs (61 to 64 atoms): 1,288 to 2,083 s each on 32 vCPUs (AMD EPYC, Intel Xeon).", "vibrations with outer waters by B3LYP-D4 in C-PCM water, in PySCF, 18 runs (61 to 64 atoms): 2,439 to 4,375 s each on 32 vCPUs (AMD EPYC, Intel Xeon).", "a search by a learned potential (OrbMol-v2, with a cheap continuum and a closed-shell stand-in for the centre), with single points by B3LYP-D4 in C-PCM water in PySCF (28 atoms): 506 s on 8 vCPUs (AMD EPYC).", "a search by a learned potential (OrbMol-v2, with a cheap continuum and a closed-shell stand-in for the centre), with single points and forces by B3LYP-D4 in C-PCM water in PySCF (28 atoms): 740 s on 8 vCPUs (AMD EPYC).", "relaxation of the likeliest forms by B3LYP-D4 in C-PCM water, in PySCF (19 atoms): 372 s on 8 vCPUs (AMD EPYC).", "vibrations by B3LYP-D4 in C-PCM water, in PySCF, 2 runs (28 atoms): 1,016 to 1,226 s each on 32 vCPUs (AMD EPYC, Intel Xeon).", "relaxation by B3LYP-D4 in C-PCM water, in PySCF (2 atoms): 17 s on 4 vCPUs (AMD EPYC)."]}